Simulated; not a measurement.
{"formula": "PbVO(PO4)", "space_group": "P-1", "property": "relaxed structure and formation energy", "method": {"name": "r²SCAN+U (U = 1 eV on V)", "program": "dft", "known_error": "On oxides and halides with a U in our tests, it missed measured formation enthalpies by 0.03 eV per atom and volumes by 1% on average. Its competing phases and elements may have used any of our builds. Put on one zero, their energies agreed within 0.13 meV per atom in nine of ten, but about one magnetic run in fifty ended in another state."}, "notes": ["A learned potential took the relaxation's first steps, and DFT finished it. No distortion of lower symmetry was looked for, except any that an order of spins or orbitals brings, so the crystal may be unstable against one.", "The values with spin–orbit coupling rest on a further run, with no atom moved and the spins started along c. All the others leave it out. In our tests on four compounds of Pb, formation energies lay 0.12 eV per atom below measured enthalpies on average without the coupling, and 0.03 below with it.", "The hull is built from a list of measured and predicted phases of these elements, in the same method. Most of those were relaxed by a learned potential and then loosely by DFT, which in a few left the potential's cell as it was.", "The energies of the metals with a U, and of O₂, F₂ and Cl₂, each have a shift that is fitted to measured formation enthalpies.", "A label such as O1 counts that element's sites, in the structure's order.", "The formation energy is relative to fcc Pb, V's fitted energy, black P (measured enthalpies usually start from red P or else from white P, which lies higher) and O₂'s fitted energy.", "Our list of phases has no other structure of this formula, so none was compared.", "In our tests on oxides, the gap in r²SCAN with a U missed measured ones by 0.5 eV on average, and was about as often too wide as too narrow.", "r²SCAN+U can choose the wrong magnetic order, or give one to a crystal that really has none."], "caution": "Some of these results are doubtful; see the notes after them.", "structure": {"cell": {"a": 5.333, "b": 6.626, "c": 6.904, "alpha": 114.02, "beta": 107.24, "gamma": 95.27}, "sites": [["Pb", "2i", 0.0966, 0.2901, 0.0452], ["V", "2i", 0.3415, 0.8653, 0.7423], ["P", "2i", 0.3185, 0.3078, 0.6042], ["O", "2i", 0.0663, 0.2557, 0.3935], ["O", "2i", 0.267, 0.161, 0.7188], ["O", "2i", 0.2852, 0.9996, 0.0413], ["O", "2i", 0.3811, 0.5625, 0.7749], ["O", "2i", 0.4363, 0.7383, 0.4669]], "relaxed_in": "r²SCAN+U (U = 1 eV on V)", "before_relaxation": {"source": "a calculated one from the Open Quantum Materials Database", "space_group": "P-1", "cell": {"a": 5.294, "b": 6.594, "c": 6.871, "alpha": 113.58, "beta": 107.73, "gamma": 94.56}, "sites": [["Pb", "2i", 0.0841, 0.2901, 0.0394], ["V", "2i", 0.3374, 0.8641, 0.7396], ["P", "2i", 0.3255, 0.3089, 0.6074], ["O", "2i", 0.0761, 0.2615, 0.392], ["O", "2i", 0.2588, 0.1609, 0.7193], ["O", "2i", 0.2831, 0.9969, 0.0422], ["O", "2i", 0.3876, 0.5643, 0.7785], ["O", "2i", 0.4194, 0.7417, 0.4522]]}}, "values": {"formation_energy_eV_per_atom": -2.336, "energy_above_hull_meV_per_atom": 4, "band_gap_eV": 1.51, "gap_is_direct": false, "least_direct_gap_eV": 1.56, "density_g_per_cm3": 5.94, "volume_Å3_per_atom": 12.9, "magnetic_order": "antiferromagnetic", "kind_of_order_is_decided_in_this_method": true, "net_moment_μB_per_formula_unit": 0.0, "formation_energy_with_spin_orbit_eV_per_atom": -2.298, "band_gap_with_spin_orbit_eV": 1.49, "dimensions_of_bonding": 3, "is_polar": false, "nearest_neighbours_Å": {"P–O": 1.53, "V–O": 1.95, "Pb–O": 2.25}, "neighbours": {"Pb": "5 O at 2.25 to 2.59 Å [1 more O at 3.07 Å]", "V": "6 O at 1.95 to 2.13 Å [VO₆ octahedron, angles 79 to 101°]", "P": "4 O (1 at 1.53, 1 at 1.54 and 2 at 1.55 Å)", "O1, O2 and O4": "1 P at 1.53 to 1.55 Å, 1 V at 2.03 to 2.13 Å (P–O–V 135 to 142°) and 1 Pb at 2.53 to 2.59 Å", "O3": "2 V at 1.95 and 2.02 Å (101° apart) and 2 Pb at 2.25 and 2.41 Å", "O5": "1 P at 1.54 Å and 1 V at 1.98 Å (P–O–V 141°)"}, "shortest_distances_of_other_pairs_Å": {"V–V": 3.07, "Pb–Pb": 3.28, "Pb–V": 3.37}, "lowest_mixture_of_other_formulas": [{"formula": "PbV2O(PO4)2", "space_group": "Pnma", "share_of_atoms": 0.438, "formation_energy_eV_per_atom": -2.444, "structure_is_by_analogy": true}, {"formula": "Pb3(PO4)2", "space_group": "C2/c", "share_of_atoms": 0.406, "formation_energy_eV_per_atom": -2.159, "structure_is_from": "the Materials Project"}, {"formula": "V2O3", "space_group": "C2/c", "share_of_atoms": 0.156, "formation_energy_eV_per_atom": -2.517, "structure_is_from": "the Materials Project"}], "energy_above_that_mixture_meV_per_atom": 4}, "notes_on_the_results": {"notes": ["Through its 5 O, Pb shares edges with 1 Pb and 3 V, and corners with 1 V and 3 P. Through its 6 O, V shares edges with 3 Pb and 1 V, and corners with 1 Pb and 4 P. Through its 4 O, P shares corners with 3 Pb and 4 V.", "Occupations of the d shells' natural orbitals, out of 1 for each spin, with U = 1 eV on V: V, majority 0.99 × 2, 0.28, 0.18, 0.12 and minority 0.22, 0.17, 0.09, 0.07 × 2.", "The electrons with a U may settle in several states, and this is the lowest that a search found in this cell.", "The band gap is indirect, from the zone-boundary point k = (0, 0, 0.5) to Γ. The least direct gap lies at Γ. Here k is in the reciprocal axes of the conventional cell."]}, "run_times": {"relaxation_and_ground_state": ["The learned potential PET-OMat, first guess at the structure, which DFT may not use (16 atoms): 9 s on 4 vCPUs (AMD EPYC).", "r²SCAN+U single point, 22 runs (spin-polarised): from 8 s (16 atoms, 64 k-points, light settings) to 66 s (16 atoms, 210 k-points) on 16 vCPUs, summing to 6.6 min.", "r²SCAN+U single point, 3 runs (16 atoms, light settings): from 26 s (48 k-points) to 43 s (36 k-points, spin-polarised) on 4 vCPUs (Intel Xeon), summing to 1.9 min.", "r²SCAN+U search for the lowest filling of the orbitals, 2 runs (16 atoms, spin-polarised, light settings): 58 s (18 k-points) and 4.2 min (12 k-points) on 4 vCPUs (Intel Xeon).", "r²SCAN+U relaxation, 2 runs (16 atoms, spin-polarised): 21 s (48 k-points, 8 steps) and 1.8 min (210 k-points, 6 steps) on 16 vCPUs (Intel Xeon).", "r²SCAN+U single point with band energies, 3 runs (16 atoms, spin-polarised): from 18 s (36 k-points, bands at 13 k-points) to 68 s (210 k-points, bands at 149 k-points) on 16 vCPUs (Intel Xeon), summing to 2.4 min.", "r²SCAN+U+SOC single point with band energies (16 atoms, 36 k-points, bands at 13 k-points): 44 s on 16 vCPUs (Intel Xeon).", "Together these used 3.7 vCPU-hours."]}}